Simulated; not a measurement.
{"formula": "Ca3LaSn12", "space_group": "P4/mmm", "property": "orbital make-up of the electronic states", "method": {"name": "r²SCAN, with Löwdin's projections of the states", "program": "our DFT code", "known_error": "In our tests on 61 crystals, our DFT code and VASP agreed within 0.05 eV on a centre and 1 point on a share nine times in ten, but another choice of orbitals often changes a share by 10 to 60% of itself, and typically moves a centre by 0.1 eV, or by 0.3 for an early metal's d and 0.7 for a metal's p."}, "notes": ["Our DFT code projects the states on free atoms' orbitals, made orthogonal by Löwdin's method, and our own script averages over energy, so counts and shares are approximate.", "A shell's centre is the mean energy of the middle 80% of its filled states, over all its element's atoms, and its marks are the means around their 10% and 90% points. Its count includes its share of the bonds, so a formally empty shell has one too.", "Energies are from the Fermi level, and states are counted down to −12 eV, or −17 for La 5d, Sn 5s and Sn 5p. A shell may have gaps between its marks, so its centre is a mean and needn't be a level. Weight in a distant band can pull a mark far out, and the centre too.", "Densities of states are of both spins, and are converged to about 5%, except beside narrow peaks and in dips. Those at the Fermi level are averaged over about 0.1 eV, so beside a steep edge they take in its tail.", "The rest of the states lies in shells that aren't named, such as most elements' outer s, or in no orbital, as between the atoms. Most metals' empty p shells aren't projected on, so their neighbours' counts and shares take in part of that weight.", "The empty d shell of Ca is projected on for the shares, and not for the counts.", "The d shells of Ca and La are wide enough to take in part of the neighbours' states, so their weight in the filled states and at the Fermi level can be too high.", "The f shell of La is empty in the free atom, so its count is mixed in from other states, and its weight in the filled states and at the Fermi level depends much on the projection.", "These states are calculated without spin–orbit coupling, which would split Sn 5p.", "The remaining notes are on the crystal's structure and ground state.", "r²SCAN puts grey tin, the reference for Sn, about 0.1 eV per atom too far below white tin, the metal (against the real difference in Mehl et al., arXiv:2010.07168). So a metal's formation energy can be about 0.1 eV too high for each Sn atom, as our fit to measured intermetallics also finds, with a wide scatter. That changes its energy above the hull only where elemental Sn is a competing phase."], "structure": {"cell": {"a": 4.76, "c": 18.961}, "sites": [["Ca", "1a", 0, 0, 0], ["Ca", "2g", 0, 0, 0.249], ["La", "1b", 0, 0, 0.5], ["Sn", "1c", 0.5, 0.5, 0], ["Sn", "1d", 0.5, 0.5, 0.5], ["Sn", "2h", 0.5, 0.5, 0.2476], ["Sn", "4i", 0, 0.5, 0.1241], ["Sn", "4i", 0, 0.5, 0.3711]], "relaxed_in": "r²SCAN", "starting_structure": "a calculated one from the Alexandria database"}, "values": {"filled_shells": {"La 5d": {"electrons_per_atom": 2.4, "centre_eV": -2.93, "lower_mark_eV": -7.5, "upper_mark_eV": -0.7}, "La 4f": {"electrons_per_atom": 0.2, "centre_eV": -1.34, "lower_mark_eV": -4.6, "upper_mark_eV": -0.2}, "Sn 5s": {"electrons_per_atom": 1.6, "centre_eV": -6.98, "lower_mark_eV": -9.7, "upper_mark_eV": -2.3}, "Sn 5p": {"electrons_per_atom": 2.6, "centre_eV": -2.89, "lower_mark_eV": -7.6, "upper_mark_eV": -0.7}}, "states_at_the_fermi_level_per_eV_per_atom": 0.39, "mean_states_per_eV_per_atom_in_ranges_from_the_fermi_level": {"−1.5 to 0 eV": 0.45, "−0.3 to 0 eV": 0.28, "0 to 0.3 eV": 0.48, "0 to 1.5 eV": 0.53}, "shares_at_the_fermi_level_percent": {"Sn 5p": 65, "Ca 3d": 12, "Sn 5s": 10, "La 5d": 6, "La 4f": 3, "the rest": 5}, "states_at_the_fermi_level_per_eV_per_atom_of_its_element": {"Ca 3d": 0.25, "La 5d": 0.4, "La 4f": 0.18, "Sn 5s": 0.05, "Sn 5p": 0.34}}, "ground_state": {"method": "r²SCAN", "program": "our DFT code", "energy_above_hull_meV_per_atom": 41, "magnetic_order": "none"}, "notes_on_the_results": {"notes": ["Within 1.5 eV of the Fermi level the density of states, per eV and atom and averaged over about 0.1 eV, is highest (0.63) at +0.35 eV. Within 1.5 eV of the Fermi level it is lowest (0.25) at −0.20 eV."]}, "run_times": {"this_property": ["Our DFT code, r²SCAN single point with density of states, 2 runs (16 atoms, 192 k-points, 784-point k-mesh for the density of states): 33 to 44 s each on 16 vCPUs (AMD EPYC).", "Of these, the runs added for the analysis of the shells (methods run: r²SCAN) used 12 vCPU-minutes.", "Of these, the runs added for the analysis of the Fermi level (methods run: r²SCAN) used 8.8 vCPU-minutes.", "A calculation may also rest on runs that weren't added for it."]}}